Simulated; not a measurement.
{"formula": "SiO2", "space_group": "P6/mcc", "property": "phonon spectrum", "method": {"name": "harmonic phonons by finite displacements in r²SCAN", "program": "Our DFT code for the forces and phonopy 4.13 for the interpolation, with our own scripts for the force constants and sums", "known_error": "In our tests of r²SCAN, 11 of 136 crystals with a measured structure had an imaginary mode, and in 7 crystals whose lowest mode was at 20i to 73i cm⁻¹, VASP's lay within 9 cm⁻¹ of it."}, "notes": ["The force constants are from frozen waves at 4 distinct wavevectors, on a superlattice that is at least 17 Å across.", "The LO–TO splitting is from Born charges and ε∞ found by perturbation theory in our DFT code with r²SCAN.", "The optical frequencies at Γ are without the shift of the longitudinal modes.", "The zone's boundary is listed only where a wave doubles the cell.", "The dispersion's lines are in the reciprocal axes of the conventional cell, and run from Γ up to the wave that doubles the primitive cell. A point with * is interpolated, which is least sure for the lowest branches, and can make a real mode imaginary. At ζ = 0 the longitudinal modes have their shift for that direction. Only the lowest and the highest modes are listed, and … stands for the rest.", "A negative frequency is an imaginary one.", "The remaining notes are on the crystal's structure and ground state.", "The gap in r²SCAN is typically 20 to 30% too narrow, by our tests."], "caution": "Some of these results are doubtful; see the notes after them.", "values": {"has_imaginary_modes": true, "most_imaginary_frequency_cm-1": -66, "most_imaginary_at": "Γ", "highest_frequency_cm-1": 1273, "optical_frequencies_at_gamma_cm-1": [-66, -66, -59, -58, -56, -56, -50, -24, -24, 68, 68, 78, 78, 88, 95, 102, 104, 106, 106, 114, 114, 136, 136, 136, 141, 141, 147, 147, 152, 152, 162, 170, 170, 176, 176, 186, 191, 197, 214, 217, 217, 220, 232, 232, 235, 238, 238, 238, 238, 247, 257, 263, 263, 273, 286, 286, 290, 294, 294, 296, 296, 296, 296, 301, 301, 306, 306, 325, 330, 332, 333, 333, 333, 334, 334, 339, 345, 351, 355, 355, 361, 361, 362, 378, 378, 380, 385, 385, 386, 387, 387, 389, 393, 393, 393, 393, 396, 396, 408, 409, 418, 419, 423, 426, 426, 426, 426, 429, 429, 430, 437, 437, 441, 441, 442, 478, 478, 480, 508, 508, 511, 548, 548, 549, 549, 554, 575, 602, 602, 617, 621, 621, 622, 622, 679, 692, 692, 701, 732, 732, 765, 773, 773, 773, 773, 781, 781, 783, 784, 784, 789, 789, 793, 793, 793, 795, 795, 795, 800, 806, 811, 812, 812, 812, 840, 1083, 1086, 1090, 1090, 1092, 1092, 1093, 1094, 1098, 1098, 1098, 1099, 1099, 1100, 1103, 1103, 1109, 1109, 1114, 1120, 1122, 1122, 1124, 1124, 1124, 1181, 1209, 1210, 1210, 1214, 1214, 1214, 1217, 1217, 1217, 1218, 1218, 1225, 1225, 1234, 1234, 1244, 1244, 1251, 1254, 1255, 1255, 1263], "highest_longitudinal_frequency_at_gamma_cm-1": 1273, "frequencies_at_zone_boundary_cm-1": {"M": [-64, -59, -58, -56, -54, -53, -20, 35, 41, 42, 51, 53, 53, 62, 71, 74, 78, 83, 95, 106, 107, 109, 120, 124, 126, 127, 129, 130, 142, 144, 145, 151, 161, 164, 178, 180, 182, 185, 188, 188, 196, 200, 205, 207, 212, 212, 221, 230, 234, 243, 244, 256, 258, 259, 266, 269, 274, 276, 279, 286, 287, 292, 294, 296, 296, 297, 297, 303, 314, 314, 318, 325, 331, 333, 336, 338, 341, 347, 347, 349, 350, 351, 356, 360, 361, 362, 369, 372, 377, 380, 385, 385, 388, 388, 389, 391, 391, 392, 398, 399, 401, 403, 412, 416, 420, 421, 422, 423, 424, 433, 434, 435, 437, 437, 445, 454, 455, 456, 469, 478, 491, 509, 517, 517, 530, 538, 548, 550, 553, 575, 591, 597, 620, 631, 633, 638, 655, 663, 675, 675, 687, 737, 753, 767, 768, 771, 771, 776, 780, 781, 782, 784, 787, 788, 790, 792, 792, 796, 798, 801, 802, 803, 804, 806, 807, 812, 821, 828, 1084, 1085, 1090, 1090, 1092, 1093, 1094, 1094, 1098, 1098, 1098, 1099, 1100, 1102, 1102, 1109, 1110, 1113, 1120, 1122, 1122, 1123, 1124, 1124, 1188, 1194, 1205, 1210, 1210, 1211, 1215, 1215, 1218, 1218, 1225, 1225, 1229, 1231, 1234, 1235, 1235, 1239, 1239, 1247, 1248, 1255, 1261, 1262], "L": [-36, -36, -34, -34, -20, -20, 36, 36, 48, 48, 60, 60, 66, 66, 82, 82, 93, 93, 113, 113, 117, 117, 122, 122, 128, 128, 133, 133, 139, 139, 147, 147, 154, 154, 161, 161, 164, 164, 167, 167, 172, 172, 192, 192, 212, 212, 217, 217, 238, 238, 244, 244, 251, 251, 273, 273, 282, 282, 290, 290, 299, 299, 303, 303, 309, 309, 322, 322, 328, 328, 331, 331, 338, 338, 342, 342, 344, 344, 351, 351, 354, 354, 355, 355, 357, 357, 360, 360, 365, 365, 376, 376, 379, 379, 379, 379, 397, 397, 398, 398, 404, 404, 405, 405, 406, 406, 423, 423, 424, 424, 426, 426, 429, 429, 475, 475, 478, 478, 479, 479, 509, 509, 511, 511, 517, 517, 554, 554, 558, 558, 563, 563, 667, 667, 674, 674, 675, 675, 693, 693, 703, 703, 716, 716, 773, 773, 774, 774, 776, 776, 787, 787, 788, 788, 789, 789, 789, 789, 793, 793, 795, 795, 799, 799, 811, 811, 817, 817, 1090, 1090, 1090, 1090, 1094, 1094, 1095, 1095, 1097, 1097, 1099, 1099, 1105, 1105, 1106, 1106, 1109, 1109, 1115, 1115, 1115, 1115, 1117, 1117, 1193, 1193, 1197, 1197, 1205, 1205, 1212, 1212, 1219, 1219, 1220, 1220, 1241, 1241, 1241, 1241, 1247, 1247, 1252, 1252, 1263, 1263, 1264, 1264], "A": [-35, -35, -35, -35, -15, -15, 33, 33, 33, 33, 53, 53, 53, 53, 78, 78, 78, 78, 82, 82, 108, 108, 142, 142, 142, 142, 148, 148, 148, 148, 151, 151, 152, 152, 162, 162, 172, 172, 172, 172, 179, 179, 179, 179, 198, 198, 209, 209, 238, 238, 260, 260, 264, 264, 264, 264, 284, 284, 289, 289, 289, 289, 308, 308, 308, 308, 323, 323, 323, 323, 328, 328, 342, 342, 347, 347, 347, 347, 350, 350, 356, 356, 356, 356, 360, 360, 360, 360, 366, 366, 367, 367, 367, 367, 390, 390, 393, 393, 399, 399, 399, 399, 405, 405, 416, 416, 423, 423, 423, 423, 426, 426, 426, 426, 467, 467, 478, 478, 478, 478, 514, 514, 516, 516, 516, 516, 551, 551, 561, 561, 561, 561, 671, 671, 679, 679, 679, 679, 686, 686, 686, 686, 732, 732, 774, 774, 774, 774, 776, 776, 786, 786, 786, 786, 788, 788, 788, 788, 792, 792, 792, 792, 801, 801, 805, 805, 824, 824, 1090, 1090, 1091, 1091, 1095, 1095, 1095, 1095, 1096, 1096, 1096, 1096, 1098, 1098, 1111, 1111, 1111, 1111, 1114, 1114, 1114, 1114, 1118, 1118, 1189, 1189, 1208, 1208, 1208, 1208, 1211, 1211, 1213, 1213, 1213, 1213, 1242, 1242, 1242, 1242, 1251, 1251, 1251, 1251, 1256, 1256, 1271, 1271]}, "dispersion_cm-1": {"(ζ, 0, 0)": {"ζ = 0": [-66, -66, -59, -58, -56, -56, -50, -24, -24, 0, 0, 0, 68, 68, 78, 78, 88, 95, 102, 104, 106, 106, "…", 1244, 1244, 1251, 1254, 1255, 1255, 1263], "ζ = 1/4*": [-65, -59, -58, -56, -55, -53, -51, 14, 19, 31, 43, 48, 57, 61, 71, "…", 1249, 1249, 1255, 1259, 1263], "ζ = 1/2": [-64, -59, -58, -56, -54, -53, -20, 35, 41, 42, 51, 53, 53, 62, 71, "…", 1247, 1248, 1255, 1261, 1262]}, "(ζ, ζ, 0)": {"ζ = 0": [-66, -66, -59, -58, -56, -56, -50, -24, -24, 0, 0, 0, 68, 68, 78, 78, 88, 95, 102, 104, 106, 106, "…", 1244, 1244, 1251, 1254, 1255, 1255, 1263], "ζ = 1/3*": [-63, -59, -59, -55, -54, -54, 33, 33, 46, 46, 49, 49, 62, 63, 63, 74, 77, 84, 89, 105, 105, 113, 113, "…", 1240, 1240, 1241, 1244, 1244, 1255, 1262, 1262], "ζ = 1/2": [-64, -59, -58, -56, -54, -53, -20, 35, 41, 42, 51, 53, 53, 62, 71, "…", 1247, 1248, 1255, 1261, 1262]}, "(0, 0, ζ)": {"ζ = 0": [-66, -66, -59, -58, -56, -56, -50, -24, -24, 0, 0, 0, 68, 68, 78, 78, 88, 95, 102, 104, 106, 106, 114, 114, "…", 1251, 1254, 1255, 1255, 1263, 1273], "ζ = 1/4*": [-40, -40, -29, -29, -26, -26, 33, 42, 42, 45, 46, 46, 51, 67, 67, 67, 71, 71, 84, 97, 97, 101, 110, "…", 1254, 1254, 1255, 1255, 1266, 1273], "ζ = 1/2": [-35, -35, -35, -35, -15, -15, 33, 33, 33, 33, 53, 53, 53, 53, 78, 78, 78, 78, 82, 82, 108, 108, 142, 142, 142, 142, 148, 148, 148, 148, 151, 151, 152, 152, 162, 162, 172, 172, 172, 172, 179, 179, 179, 179, 198, 198, "…", 1213, 1213, 1213, 1213, 1242, 1242, 1242, 1242, 1251, 1251, 1251, 1251, 1256, 1256, 1271, 1271]}}, "density_of_states": {"bin_width_cm-1": 100, "percent_of_modes": [6, 10, 10, 17, 10, 5, 4, 10, 3, 0, 6, 6, 10], "percent_imaginary": 2.6}, "mean_frequency_cm-1": null, "zero_point_energy_meV_per_atom": null, "vibrational_entropy_J_per_K_mol_atoms": null, "isochoric_heat_capacity_J_per_K_mol_atoms": null}, "measured": ["Measured on SiO2 (P42/mnm): highest zone-centre phonon 966.2 cm⁻¹ (Raman).", "Measured on SiO2 (rutile (stishovite), P42/mnm): highest zone-centre phonon 967 cm⁻¹ (Raman scattering)."], "structure": {"cell": {"a": 13.808, "c": 8.553}, "sites": [["Si", "24m", 0.1229, 0.4558, 0.1874], ["O", "12j", 0.3669, 0, 0.25], ["O", "12k", 0.2096, 0.4192, 0.25], ["O", "12k", 0.4202, 0.8404, 0.25], ["O", "12l", 0.1223, 0.4564, 0]], "relaxed_in": "r²SCAN", "starting_structure": "a calculated one from the Materials Project"}, "ground_state": {"method": "r²SCAN", "program": "our DFT code", "energy_above_hull_meV_per_atom": 21, "magnetic_order": "none"}, "notes_on_the_results": {"notes": ["There are imaginary modes at 4 of the 4 wavevectors that were calculated. The lowest calculated mode is 66i cm⁻¹ at Γ. It has 99% of its kinetic energy on O. O moves furthest. So the crystal would distort at 0 K, unless zero-point motion prevents it. Heat can make such a structure stable, which harmonic phonons can't show.", "The sums over the modes don't count as values, since they need every mode to be real. With every imaginary mode, which is 2.6% of all, taken as a real one of the same size, the sums over the zone give a mean frequency of 560 cm⁻¹, a zero-point energy of 104.2 meV per atom, and at 298 K an entropy of 15.8 and a heat capacity of 14.8 J/(K·mol of atoms). The lowest gap in the spectrum runs from 611 to 617 cm⁻¹.", "The remaining notes are on the crystal's structure and ground state.", "The crystal lies 21 meV per atom above another structure of this formula, a measured one (COD 9005017) in space group P3_221."]}, "run_times": {"this_property": ["Our DFT code, r²SCAN single point, 89 runs: from 18 s (72 atoms, 16 k-points) to 1.7 min (144 atoms, 8 k-points) on 16 vCPUs (AMD EPYC), summing to 91 min.", "Our DFT code, r²SCAN DFPT permittivity and Born charges with their ground state (72 atoms, 12 k-points, further k-points of its own for the field's response): 52 s on 16 vCPUs (AMD EPYC).", "phonopy, phonon spectrum and thermal properties from given force constants (72 atoms): 17 s on 4 vCPUs (AMD EPYC).", "phonopy, phonon density of states from given force constants (72 atoms): 6 s on 4 vCPUs (AMD EPYC).", "phonopy, phonon dispersion from given force constants (72 atoms): 4 s on 4 vCPUs (AMD EPYC).", "Together these used 25 vCPU-hours."]}}